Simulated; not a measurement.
{"step": "CHCHCHC* → CCHCHC* + H*", "face": "Ru(0001)", "about": "Part of a network of reactions for the thermal atomic layer deposition of Ru on itself. The slab was cut from the crystal at rev-vdW-DF2's lattice (a = 2.711, c = 4.276 Å), and is 6.4 Å thick, with its lowest 50% of atoms held. In rev-vdW-DF2's tests of this slab with Cl, CO and an adatom, a finer k-mesh than the energies' moved an energy of adsorption by up to 0.01 eV (0.5%), a wider cell (where the site was the same) by 0.01 eV (0.6%), and more held layers by 0.07 eV (3.3%), where the percentages are of those energies' mean size.", "method": "Plane-wave PAW DFT in our DFT code. rev-vdW-DF2 made the structures and vibrations, from starts that learned potentials proposed, and r²SCAN+rVV10, optB88-vdW and RPBE are single points on those structures. optB88-vdW is close kin to rev-vdW-DF2, so their agreement shows little, and RPBE has no dispersion, so it binds large fragments too weakly. A star marks what is adsorbed. Each fragment is alone in its cell on a clean face, where a film that grows is crowded and rough. Energies are electronic, with no zero-point energy unless they say so. The slab is Ru64, with its lowest 32 atoms held, in a cell of 1.02 nm² by 22.5 Å, with a dipole correction. Its k-mesh is 2×2 shifted for structures and 3×3 shifted for energies, which are extrapolated from a Gaussian smearing of 0.2 eV. Each energy had a search for lower electronic states. rev-vdW-DF2's also tested for a magnet, and the other methods have spin only where it found one. Wavenumbers are with the slab held still, so by the reduced mass the stretch of a bond to one of its atoms is too low, by up to about half where that atom is much the lighter. Reactants and products are each at their lowest found, and apart, from runs that aren't among those timed here. Atoms count as bonded within 1.22 times the sum of their covalent radii plus 0.1 Å, and hollows of different stacking aren't told apart.", "search": "The learned potential PET-MAD began 18 scans and 40 guesses with the bonds half made, and refined the lowest, which it also tried at 24 other places. Another learned potential climbed from 32 copies of the lowest tops. DFT tried 1 of the lowest paths, and a lower one may exist. Moves between sites and conformers are taken to be faster than the step. One calculator jumped between all these structures, which is the likely cause of any warning on its trajectory's energy.", "known_errors": ["Against 15 barriers of small molecules on Ru, Rh, Ir and NiAl, derived from measurements (three are those of functionals that match molecular beams, one of them RPBE), the mean absolute error was 0.41 eV (46% of the mean size) in rev-vdW-DF2, 0.50 (55%) in r²SCAN+rVV10, 0.35 (39%) in optB88-vdW and 0.16 (18%) in RPBE. On average rev-vdW-DF2 put the 7 from the gas 0.56 eV (77%) too low, the 5 splittings on the surface 0.29 eV (31%) too low and the 3 recombinations 0.28 eV (22%) too high. In rev-vdW-DF2, 29 differences between them of over 0.2 eV (0.87 on average) were 58% off, and 86% had the right sign. So rev-vdW-DF2 missed our pass mark (0.2 eV and 25%, with differences under 50% off and 85% right in sign). RPBE met it. Trends between faces are barely tested. No measured case had a halogen, a precursor or a large ligand, or was on Mo or a silicide.", "A random 162 steps were searched again on PET-MAD alone, about three times as hard and from another seed. In rev-vdW-DF2 its top was over 0.1 eV lower (about 14% of a typical barrier) in 24, and that much higher in 11. Only 10 of the lower ones were converged saddles that lead to the products, and those were at most 0.5 eV lower.", "As a test of the program alone, VASP made r²SCAN+rVV10 single points on the same structures for 1099 steps of smaller fragments without spin. Its barriers differed from our DFT code's by a mean 0.004 eV (0.6% of their mean size), and by at most 0.03."], "outcome": "The top is a saddle that was converged on DFT's forces, with a negative curvature along its mode. DFT relaxations from its two sides gave the structures before and after it. Those could stop at 0.05 eV/Å, so either may be a shelf and no true minimum.", "top_above_the_reactants_eV": {"rev-vdW-DF2": 0.32, "r²SCAN+rVV10": 0.32, "optB88-vdW": 0.35, "RPBE": 0.33, "range": "0.03 eV, 9% of their mean size (0.03 eV without RPBE)"}, "reaction_energy_eV": {"rev-vdW-DF2": -0.25, "r²SCAN+rVV10": -0.27, "optB88-vdW": -0.21, "RPBE": -0.23, "range": "0.06 eV, 25% of their mean size (0.06 eV without RPBE)", "signs": "agree"}, "rates": {"about": "By transition-state theory, at kT/h over the highest in free energy of the top and the two sides, with no tunnelling, diffusion or count of equivalent paths. Where two fragments meet, a constant is per site, and is to be multiplied by both coverages. The adsorbate's atoms vibrate harmonically on a rigid slab, with imaginary modes and those under 50 cm⁻¹ raised to that, which understates the entropy of what is loosely bound.", "°C": [200, 300, 400], "forward": {"rev-vdW-DF2_zero_point_change_to_the_top_eV": -0.12, "rev-vdW-DF2_prefactor_over_the_top_at_300_°C_per_s": "1.0e+13", "log10_rate_constant_per_s": {"rev-vdW-DF2": [10.8, 11.3, 11.6], "r²SCAN+rVV10": [10.8, 11.2, 11.5], "optB88-vdW": [10.5, 11.0, 11.3], "RPBE": [10.7, 11.2, 11.5], "range": [0.3, 0.3, 0.3], "range_without_RPBE": [0.3, 0.3, 0.3]}}, "backward": {"rev-vdW-DF2_zero_point_change_to_the_top_eV": -0.02, "rev-vdW-DF2_prefactor_over_the_top_at_300_°C_per_s": "1.2e+13", "log10_rate_constant_per_s": {"rev-vdW-DF2": [7.3, 8.3, 9.1], "r²SCAN+rVV10": [6.9, 8.0, 8.8], "optB88-vdW": [7.2, 8.3, 9.1], "RPBE": [7.3, 8.4, 9.1], "range": [0.4, 0.4, 0.3], "range_without_RPBE": [0.4, 0.3, 0.3]}}}, "in_rev-vdW-DF2": {"apart": {"CHCHCHC*": "C to 3 Ru (×2); C to 1 Ru (×2)", "CCHCHC*": "C to 3 Ru (×2); C to 1 Ru (×2)", "H*": "H to 3 Ru"}, "along_the_path": {"before": {"eV_against_the_top_on_the_structures_mesh": -0.32, "parting_C6–H7_Å": 1.14, "bonded": "C to 3 Ru (×2); C to 1 Ru (×2)"}, "top": {"eV_against_the_top_on_the_structures_mesh": 0.0, "parting_C6–H7_Å": 1.6, "bonded": "C to 3 Ru (×2); C to 1 Ru (×2); H to 1 Ru"}, "after": {"eV_against_the_top_on_the_structures_mesh": -0.57, "parting_C6–H7_Å": 3.17, "bonded": "C to 3 Ru (×2); C to 1 Ru (×2); H to 3 Ru"}}, "at_the_top": {"bonds_to_the_slab_Å": {"C1–Ru(s)": [2.01, 2.03, 2.08], "C2–Ru(s)": [2.34], "C4–Ru(s)": [2.35], "C6–Ru(s)": [2.01, 2.02, 2.11], "H7–Ru(s)": [1.68]}, "own_bonds_Å": {"C1–C2": 1.43, "C2–H3": 1.09, "C2–C4": 1.47, "C4–H5": 1.09, "C4–C6": 1.42}, "bader_charge_e": -0.97, "bader_charges_e": {"C1": -0.49, "C2": -0.07, "H3": 0.07, "C4": -0.07, "H5": 0.07, "C6": -0.43, "H7": -0.04}, "work_function_eV": {"clean": 5.3, "with_it": 4.87}, "d_band_centre_of_the_bonded_atoms_when_clean_eV": -1.46, "largest_move_of_a_slab_atom_Å": 0.14, "wavenumbers_cm-1": "815i 218 258 350 364 379 444 504 513 549 738 741 813 970 1120 1170 1259 1341 1797 3050 3062", "structure_Å": "C1 0.00 0.00 1.32; C2 -1.12 0.03 2.19; H3 -1.33 -0.73 2.95; C4 -1.84 1.31 2.22; H5 -2.58 1.53 3.00; C6 -1.29 2.29 1.34; H7 -1.52 3.80 1.80; Ru(s) 1.37 -0.84 0.11; Ru(s) 0.07 1.58 0.04; Ru(s) -1.42 -0.84 0.05; Ru(s) -2.75 1.48 0.06; Ru(s) -1.36 3.90 0.13"}}, "run_times": ["a search for a fragment's poses with the learned potential PET-MAD (71 atoms): 184 s on 16 vCPUs (AMD EPYC).", "a search for a step's saddles with the learned potential PET-MAD (71 atoms): 399 s on 16 vCPUs (AMD EPYC).", "rev-vdW-DF2 search for a saddle and its ends in our DFT code, with the learned potential PET-MAD choosing the steps (71 atoms): 416 s on 16 vCPUs (AMD EPYC).", "rev-vdW-DF2 relaxation of a slab in our DFT code (64 atoms): 29 s on 16 vCPUs (AMD EPYC).", "rev-vdW-DF2 single point on a slab in our DFT code, with a search for lower electronic states, 3 runs (64 to 71 atoms): 16 to 310 s each on 16 vCPUs (AMD EPYC).", "r²SCAN+rVV10 single point on a slab in our DFT code, with a search for lower electronic states, 2 runs (64 to 71 atoms): 130 to 166 s each on 16 vCPUs (AMD EPYC).", "optB88-vdW single point on a slab in our DFT code, with a search for lower electronic states, 2 runs (64 to 71 atoms): 32 to 53 s each on 16 vCPUs (AMD EPYC).", "RPBE single point on a slab in our DFT code, with a search for lower electronic states, 2 runs (64 to 71 atoms): 24 to 31 s each on 16 vCPUs (AMD EPYC).", "searches for saddles and their ends with a learned potential, and not DFT (71 atoms): 19 s on one shared H100.", "rev-vdW-DF2 force constants of an adsorbate by finite differences in our DFT code, 2 runs (71 atoms): 210 to 430 s each on 16 vCPUs (AMD EPYC, Intel Xeon)."]}